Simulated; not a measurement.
{"subject": "InAs with S on 3.12% of the As sites (5.6×10²⁰ cm⁻³)", "series": ["Dopants on 3.12% of the As sites of InAs (5.6×10²⁰ cm⁻³)", "S on As in InAs"], "host": {"name": "InAs", "space_group": "F-43m", "conventional_vectors_ang": {"a": [6.082, 0.0, 0.0], "b": [0.0, 6.082, 0.0], "c": [0.0, 0.0, 6.082]}, "about": "Its lattice was relaxed beforehand in our DFT code, with r²SCAN+rVV10.", "conduction_edge_at": "Γ", "valence_edge_at": "Γ"}, "cell": {"about": "One neutral dopant in a periodic cell with the undoped lattice, so the dopants form an ordered array, all of them substitutional, with no pairs, clusters or compensating defects. It doesn't show whether so much can be dissolved, or how much of it would be active in a real sample. In particular, one neutral dopant can't form a negative DX centre by taking another's electron.", "formula": "In32As31S", "nearest_dopants_apart_ang": 12.2, "vectors_ang": [[12.165, 0.0, 0.0], [0.0, 12.165, 0.0], [0.0, 0.0, 12.165]]}, "structure": {"method": "r²SCAN in VASP 6.6.1 (our patched build), on a k-mesh of 3×3×3, through Γ, with our own optimiser. PBEsol first relaxed 6 starts with no symmetry in a cell of 64 atoms: the dopant on its site, with its neighbours moved out or in, with a bond broken in either of two ways, and shaken. r²SCAN then relaxed the lowest few there, each with the symmetry that it nearly had, and the best once more with no symmetry and a bond stretched. A form with less symmetry is taken only if it's lower by about 0.03 eV. In r²SCAN, a dopant whose valence differs from the replaced atom's began with a moment, and unless one is given lost it, or was lower without it. A hybrid's own relaxation, which wasn't run, might trap a carrier that this leaves free.", "site": "As site, beside 4 In", "point_group": "-43m", "keeps_the_site's_symmetry": true, "dopant's_move_ang": 0.0, "bonds_ang": ["In 2.658", "In 2.658", "In 2.658", "In 2.658"], "the_replaced_atom's_bonds_ang": ["In 2.634", "In 2.634", "In 2.634", "In 2.634"], "atoms_near_the_dopant_ang": ["S 0.000 0.000 0.000", "In -1.535 -1.535 -1.535", "In -1.535 1.535 1.535", "In 1.535 -1.535 1.535", "In 1.535 1.535 -1.535"]}, "lattice_strain": {"method": "r²SCAN in VASP 6.6.1 (our patched build): the doped cell's stress, less the undoped cell's and corrected for the plane waves' cutoff and the forces left on its atoms, over the host's stiffness. This is the strain that would free the cell, to first order, averaged over the dopant's orientations. It includes the free carriers' own effect. The bands below are at the undoped lattice, and the gap's further change is the undoped host's under this strain, in r²SCAN.", "known_error": "Against measured lattices, for 17 dopants in Si, Ge, diamond, GaAs, GaSb and two oxides, the median error in the strain over the dopants' density was 0.25 Å³, or 9%, with every sign right, which passed our check. In those oxides, Nb's in SrTiO₃ was 1% too large, and Sn's in In₂O₃ 37% too small. It has no layered host. ", "mean_linear_strain_percent": 0.099, "linear_strain_over_the_dopants'_density_ang3": 1.79, "gap's_further_change_eV": -0.016}, "bands": {"method": "Each method is a self-consistent run in VASP 6.6.1 (our patched build) on the structure above, with a Gaussian smearing of 0.08 eV and no spin–orbit coupling. Our own script unfolds its orbitals by projecting them on the host's Bloch states. A doped cell's band edge is where most of the weight of the host's edge state has gone, so the dopant's own states may lie in the gap beyond it. Where the dopant splits degenerate states, an edge or valley is the mean of those that fold onto one k-point of the cell. Changes are from the same cell with no dopant, and an edge's own shift is against the mean potential at the cores of the host's atoms beyond the dopant's neighbours. A share on an atom is that of the weight within all the atoms' spheres. Carriers count as free where over half of their orbital (or 35%, if that gives a whole number of them) lies on the host's few states nearest the edge, or nearly all on its nearest dozen, and the edge itself holds some. Two filled orbitals that share one such state evenly count as one. The plane waves reach 330 eV, with the PAW files As_GW, In_d_GW and S_GW. The undoped host's Fermi surface for that many carriers comes from fine k-meshes of its primitive cell, in the same method, at 0 K, and gives the rigid bands' values. The unfolded band's shift and slope at 4 pairs of k-points then give the values with the dopant, and those with the same carriers in a uniform background in its place. Those points lie away from the array's Bragg planes, on HSE06's surface for the nearest of 0.5, 1, 2 or 3 carriers in the cell. An ordered array also slows an orbital just by mixing in the host's states that it folds nearby, as a random alloy wouldn't. So the slope is divided by that which the same mixture of up to 14 of the nearest would have in the rigid bands. The Fermi level and the edges keep the array's repulsion between those states, except among nearly level ones, whose mean is taken. The optical mass is ne²/ε₀ωp², with ωp unscreened, so a measured plasma edge lies lower by about √ε∞. It has no enhancement by phonons. None of these functionals has the carriers' dynamical screening, which narrows a real doped crystal's gap, and only the hybrid has part of their exchange. The absorption edge is the lowest vertical transition that the carriers don't block, whether or not it's allowed, with no excitons or band tails. The band that holds no carriers is taken to shift as its edge does. The array folds host states near the conduction edge onto each other, and the dopant's self-consistent potential mixes them. The scattering potential is the root-mean-square matrix element between those that first become nearly level, about 1.27 eV from the edge and 0.90 Å⁻¹ apart, times the cell's volume. Where a second band is nearly level at the same wavevector, the mean includes the element with it too, which may be zero by symmetry. In the Born approximation the rate of scattering between them goes as its square. It isn't a mobility, and says nothing of scattering between other states. It's left out where the dopant mixes them strongly with further levels.", "known_error": "The masses missed our check against measured plasma energies: for 10 pairs of host and dopant, HSE06's median error was 32%, and the meta-GGAs' 19 to 34%. In HSE06, Mo in In₂O₃ got no mass, and counts as a miss. P in Ge was within 1%, Sn in In₂O₃ about 10% too light, C in GaAs 45% too heavy, and Nb in SrTiO₃ 65% too light. Two labs' masses for Al in ZnO themselves differ by a factor of 1.8. The rise of the absorption edge, or of the Fermi level over the valence edge, missed our check: for 10 donors in oxides and GaN, HSE06's was always above the measured one, by a median of 0.24 eV, or 82%, and the meta-GGAs' by 0.23 to 0.29 eV. It had the right order in 39 of the 41 pairs of one lab's samples that differ by over 0.05 eV. The gap's narrowing by carriers missed our check: for Si in β-Ga₂O₃ and Zn in GaAs, HSE06 gave only about 12% of that inferred from measurements, and the meta-GGAs about 5%. In our tests on F in ZnO and Al in Si, a cutoff of 620 eV with finer grids moved the meta-GGAs' change of gap, Fermi level and mass by at most 1%. For Al in 54 atoms of Si, a finer k-mesh moved HSE06's by 3%, 1% and under 1%. The array's shape matters. For 147 dopants in two shapes of cell, scaled to one concentration, r²SCAN's change of gap differed by a median of 0.012 eV (28% of it), and for one in ten by over 0.04 eV, or more than its own size. Between two shapes of cell, for 120 donors and acceptors in r²SCAN, the dopant's effect on the Fermi level differed by a median of 0.006 eV (2% of its depth), and for one in ten by over 0.04 eV (9%). Its effect on the mass differed by under 4% of the mass for nine in ten. ", "HSE06, a screened hybrid": {"k_mesh": "2×2×2, shifted off Γ", "spin": "It was run without spin.", "outcome": "Each dopant gives 1 free electron to the host's conduction band, or 5.6×10²⁰ cm⁻³.", "undoped_gap_eV": 0.381, "gap_change_eV": -0.056, "conduction_edge": {"shift_eV": -0.132, "weight_kept_percent": 98, "on_the_dopant_percent": 1.5}, "valence_edge": {"shift_eV": -0.076, "weight_kept_percent": 97, "on_the_dopant_percent": 1.1}, "free_electrons": {"with_the_dopant": {"fermi_level_above_the_conduction_edge_eV": 1.402, "fermi_level_above_the_valence_edge_eV": 1.726, "absorption_edge's_rise_eV": 1.432, "optical_mass_in_electron_masses": 0.234, "unscreened_plasma_energy_eV": 1.81}, "undoped_in_a_uniform_background": {"gap_change_eV": -0.036, "fermi_level_above_the_conduction_edge_eV": 1.378, "absorption_edge's_rise_eV": 1.428, "optical_mass_in_electron_masses": 0.227, "unscreened_plasma_energy_eV": 1.84}, "undoped_with_rigid_bands": {"fermi_level_above_the_conduction_edge_eV": 1.359, "absorption_edge's_rise_eV": 1.445, "optical_mass_in_electron_masses": 0.228, "unscreened_plasma_energy_eV": 1.83, "states_at_the_fermi_level_per_eV_cm3": 3e+21}}, "band_at_the_fermi_surface": {"slope_over_the_undoped_band's": 0.98, "at_each_pair_of_k_points": [0.98, 0.98, 0.98, 0.97], "with_only_the_seven_nearest_put_down_to_the_array": 0.97, "with_the_array's_own_slowing": 0.96, "weight_kept_percent": 92, "on_the_dopant_percent": 1.9, "mostly_in_its_shell": "s", "on_the_replaced_atom_when_undoped_percent": 1.2}, "scattering_potential_for_electrons_eV_ang3": 98.0}, "r²SCAN, a meta-GGA": {"k_mesh": "6×6×6, shifted off Γ", "spin": "It was run without spin.", "outcome": "Each dopant gives 1 free electron to the host's conduction band, or 5.6×10²⁰ cm⁻³.", "gap_change_eV": -0.029, "conduction_edge": {"shift_eV": -0.099, "weight_kept_percent": 98, "on_the_dopant_percent": 1.4}, "valence_edge": {"shift_eV": -0.07, "weight_kept_percent": 97, "on_the_dopant_percent": 1.1}, "free_electrons": {"with_the_dopant": {"fermi_level_above_the_conduction_edge_eV": 1.332, "fermi_level_above_the_valence_edge_eV": 1.431, "absorption_edge's_rise_eV": 1.381, "optical_mass_in_electron_masses": 0.241, "unscreened_plasma_energy_eV": 1.78}, "undoped_in_a_uniform_background": {"gap_change_eV": -0.008, "fermi_level_above_the_conduction_edge_eV": 1.312, "absorption_edge's_rise_eV": 1.382, "optical_mass_in_electron_masses": 0.235, "unscreened_plasma_energy_eV": 1.81}, "undoped_with_rigid_bands": {"fermi_level_above_the_conduction_edge_eV": 1.313, "absorption_edge's_rise_eV": 1.392, "optical_mass_in_electron_masses": 0.236, "unscreened_plasma_energy_eV": 1.8, "states_at_the_fermi_level_per_eV_cm3": 3.1e+21}, "rigid_bands'_change_with_spin_orbit_coupling": {"fermi_level's_depth_eV": -0.003, "optical_mass_percent": 0}}, "band_at_the_fermi_surface": {"slope_over_the_undoped_band's": 0.98, "at_each_pair_of_k_points": [0.98, 0.98, 0.98, 0.97], "with_only_the_seven_nearest_put_down_to_the_array": 0.97, "with_the_array's_own_slowing": 0.96, "weight_kept_percent": 91, "on_the_dopant_percent": 1.7, "mostly_in_its_shell": "s", "on_the_replaced_atom_when_undoped_percent": 1.1}, "scattering_potential_for_electrons_eV_ang3": 93.0}, "TASK, a meta-GGA made for band gaps": {"k_mesh": "6×6×6, shifted off Γ", "spin": "It was run without spin.", "outcome": "Each dopant gives 1 free electron to the host's conduction band, or 5.6×10²⁰ cm⁻³.", "gap_change_eV": -0.033, "conduction_edge": {"shift_eV": -0.107, "weight_kept_percent": 98, "on_the_dopant_percent": 1.6}, "valence_edge": {"shift_eV": -0.074, "weight_kept_percent": 97, "on_the_dopant_percent": 1.1}, "free_electrons": {"with_the_dopant": {"fermi_level_above_the_conduction_edge_eV": 1.274, "fermi_level_above_the_valence_edge_eV": 1.895, "absorption_edge's_rise_eV": 1.334, "optical_mass_in_electron_masses": 0.267, "unscreened_plasma_energy_eV": 1.69}, "undoped_in_a_uniform_background": {"gap_change_eV": -0.019, "fermi_level_above_the_conduction_edge_eV": 1.258, "absorption_edge's_rise_eV": 1.331, "optical_mass_in_electron_masses": 0.26, "unscreened_plasma_energy_eV": 1.72}, "undoped_with_rigid_bands": {"fermi_level_above_the_conduction_edge_eV": 1.256, "absorption_edge's_rise_eV": 1.348, "optical_mass_in_electron_masses": 0.261, "unscreened_plasma_energy_eV": 1.71, "states_at_the_fermi_level_per_eV_cm3": 3.1e+21}}, "band_at_the_fermi_surface": {"slope_over_the_undoped_band's": 0.98, "at_each_pair_of_k_points": [0.98, 0.98, 0.98, 0.97], "with_only_the_seven_nearest_put_down_to_the_array": 0.97, "with_the_array's_own_slowing": 0.96, "weight_kept_percent": 93, "on_the_dopant_percent": 2.0, "mostly_in_its_shell": "s", "on_the_replaced_atom_when_undoped_percent": 1.3}, "scattering_potential_for_electrons_eV_ang3": 98.0}, "LAK, a meta-GGA made for gaps and bonding": {"k_mesh": "6×6×6, shifted off Γ", "spin": "It was run without spin.", "outcome": "Each dopant gives 1 free electron to the host's conduction band, or 5.6×10²⁰ cm⁻³.", "gap_change_eV": -0.041, "conduction_edge": {"shift_eV": -0.109, "weight_kept_percent": 97, "on_the_dopant_percent": 1.6}, "valence_edge": {"shift_eV": -0.068, "weight_kept_percent": 97, "on_the_dopant_percent": 1.1}, "free_electrons": {"with_the_dopant": {"fermi_level_above_the_conduction_edge_eV": 1.207, "fermi_level_above_the_valence_edge_eV": 1.754, "absorption_edge's_rise_eV": 1.246, "optical_mass_in_electron_masses": 0.257, "unscreened_plasma_energy_eV": 1.73}, "undoped_in_a_uniform_background": {"gap_change_eV": -0.007, "fermi_level_above_the_conduction_edge_eV": 1.182, "absorption_edge's_rise_eV": 1.255, "optical_mass_in_electron_masses": 0.249, "unscreened_plasma_energy_eV": 1.75}, "undoped_with_rigid_bands": {"fermi_level_above_the_conduction_edge_eV": 1.183, "absorption_edge's_rise_eV": 1.263, "optical_mass_in_electron_masses": 0.25, "unscreened_plasma_energy_eV": 1.75, "states_at_the_fermi_level_per_eV_cm3": 3.2e+21}}, "band_at_the_fermi_surface": {"slope_over_the_undoped_band's": 0.97, "at_each_pair_of_k_points": [0.98, 0.98, 0.98, 0.96], "with_only_the_seven_nearest_put_down_to_the_array": 0.97, "with_the_array's_own_slowing": 0.95, "weight_kept_percent": 89, "on_the_dopant_percent": 1.9, "mostly_in_its_shell": "s", "on_the_replaced_atom_when_undoped_percent": 1.2}, "scattering_potential_for_electrons_eV_ang3": 110.0}}, "run_times": ["PBEsol relaxation of a doped cell in VASP, 6 runs (64 atoms): 190 to 480 s each on 8 vCPUs (AMD EPYC, Intel Xeon).", "r²SCAN relaxation of a doped cell in VASP, 2 runs (64 atoms): 977 to 4,437 s each on 32 vCPUs (AMD EPYC).", "r²SCAN bands of the doped cell in VASP (64 atoms): 702 s on 32 vCPUs (Intel Xeon).", "r²SCAN stress of the doped cell in VASP (64 atoms): 1,718 s on 32 vCPUs (AMD EPYC).", "r²SCAN stress of the undoped cell in VASP (64 atoms): 1,193 s on 32 vCPUs (AMD EPYC).", "r²SCAN bands of the undoped cell in VASP (64 atoms): 890 s on 32 vCPUs (AMD EPYC).", "r²SCAN bands of the undoped cell with carriers in a uniform background in VASP (64 atoms): 1,893 s on 32 vCPUs (AMD EPYC).", "TASK bands of the doped cell in VASP (64 atoms): 1,235 s on 32 vCPUs (AMD EPYC).", "TASK bands of the undoped cell in VASP (64 atoms): 1,438 s on 32 vCPUs (AMD EPYC).", "TASK bands of the undoped cell with carriers in a uniform background in VASP (64 atoms): 1,495 s on 32 vCPUs (Intel Xeon).", "LAK bands of the doped cell in VASP (64 atoms): 1,323 s on 32 vCPUs (AMD EPYC).", "LAK bands of the undoped cell in VASP (64 atoms): 1,113 s on 32 vCPUs (AMD EPYC).", "LAK bands of the undoped cell with carriers in a uniform background in VASP (64 atoms): 1,291 s on 32 vCPUs (AMD EPYC).", "HSE06 bands of the doped cell in VASP (64 atoms): 7,059 s on 32 vCPUs (AMD EPYC).", "HSE06 bands of the undoped cell in VASP (64 atoms): 6,549 s on 32 vCPUs (AMD EPYC).", "HSE06 bands of the undoped cell with carriers in a uniform background in VASP (64 atoms): 8,968 s on 32 vCPUs (AMD EPYC)."]}